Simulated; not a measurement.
{"formula": "HgTe", "space_group": "F-43m", "property": "the elastic constants, and the bulk, shear and Young's moduli, in a hybrid", "method": {"name": "small strains in a hybrid, starting from the crystal as relaxed in PBE0", "program": "dft", "run_in": "PBE0", "as_run": ["The DFT code strained the relaxed crystal in PBE0. Its stresses are corrected for a coarse k-mesh by runs of r²SCAN. r²SCAN has next to no gap there, so that correction is rough. With unscreened exchange a metal's shear constants may be further off."], "in_general": "The crystal is strained slightly along each independent direction, in the hybrid that relaxed it and its own magnetic order. Each cell's atoms are relaxed on a coarse k-mesh, and r²SCAN's change of stress on a fine one corrects for that, except in a magnetic or correlated insulator, or where a strain nearly closes r²SCAN's gap. The moduli are Hill's means at 0 K. The DFT code relaxes the crystal and each strained cell's atoms, and gives the stresses. Our own scripts combine them and fit the constants."}, "caution": "Some of these results are doubtful; see the notes after them.", "values": {"bulk_modulus_in_GPa": 41, "shear_modulus_in_GPa": 16, "Young's_modulus_in_GPa": 42}, "structure": {"cell": {"a": 6.557}, "sites": [["Hg", "4a", 0, 0, 0], ["Te", "4c", 0.25, 0.25, 0.25]], "relaxed_in": "PBE0", "starting_structure": "a measured one from the Crystallography Open Database"}, "notes_on_the_results": {"notes": ["The DFT code strained the relaxed crystal in PBE0. Its stresses are corrected for a coarse k-mesh by runs of r²SCAN. r²SCAN has next to no gap there, so that correction is rough. With unscreened exchange a metal's shear constants may be further off.", "Elastic constants in GPa (atoms relaxed under strains of about 2%): C₁₁ = 53.6, C₁₂ = 35.2, C₄₄ = 22.5.", "A polycrystal, by Hill's mean: bulk modulus 41.3 GPa, shear modulus 15.7 GPa, Young's modulus 41.9 GPa, Poisson's ratio 0.33.", "With 1,000 k-points on the coarse mesh in place of 729, the bulk and shear moduli are 41.4 and 15.8 GPa, and single strains' stiffnesses move by up to 1%.", "Held at the hybrid's lattice and not its own, and with its atoms relaxed, r²SCAN gives a bulk modulus of 41.5 GPa and a shear modulus of 13.7 GPa."], "on_the_method": {"caveats": ["With 1,000 k-points on the coarse mesh in place of 729, the bulk and shear moduli are 41.4 and 15.8 GPa, and single strains' stiffnesses move by up to 1%."]}}, "run_times": {"this_calculation": ["r²SCAN relaxation in a fixed cell for the elastic constants (2 atoms, 18×18×18 k-mesh, 1 step): 11 s on 4 vCPUs (AMD EPYC).", "r²SCAN relaxation in a fixed cell for the elastic constants, 2 runs (2 atoms, 18×18×18 k-mesh, 3 steps): 29 s to 1.8 min each on 16 vCPUs.", "PBE0 relaxation in a fixed cell for the elastic constants, 2 runs (2 atoms, 9×9×9 k-mesh): 3.4 min (3 steps) and 3.5 min (4 steps) on 16 vCPUs (Intel Xeon).", "r²SCAN single point for the elastic constants, 6 runs (2 atoms): from 4 s (9×9×9 k-mesh) to 24 s (18×18×18 k-mesh) on 4 vCPUs, summing to 71 s.", "PBE0 single point for the elastic constants, 2 runs (2 atoms, 10×10×10 k-mesh): 1.8 to 3.0 min each on 16 vCPUs (Intel Xeon).", "Together these used 3.8 vCPU-hours."]}}